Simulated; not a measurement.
{"formula": "Rb2HgV2O7", "space_group": "R-3m", "property": "relaxed structure and formation energy", "method": {"name": "r²SCAN", "program": "dft", "known_error": "On oxides and halides in our tests, it missed measured formation enthalpies by 0.07 eV per atom and volumes by 1% on average. Its competing phases and elements may have used any of our builds. Put on one zero, their energies agreed within 0.13 meV per atom in nine of ten, but about one magnetic run in fifty ended in another state."}, "notes": ["A learned potential took the relaxation's first steps, and DFT finished it. No distortion of lower symmetry was looked for, except any that an order of spins or orbitals brings, so the crystal may be unstable against one.", "The values with spin–orbit coupling rest on a further run, with no atom moved. All the others leave it out.", "The hull is built from a list of measured and predicted phases of these elements, in the same method. Most of those were relaxed by a learned potential and then loosely by DFT, which in a few left the potential's cell as it was.", "In our tests the cohesive energies of 22 transition metals missed by 0.4 eV per atom on average, and a compound carries its elements' errors in proportion.", "A label such as O1 counts that element's sites, in the structure's order.", "Our list of phases has no other structure of this formula, so none was compared.", "In a chromate or an alkali metal's vanadate, the gap in r²SCAN can be too wide, as four were by 15 to 23% in our tests."], "structure": {"cell": {"a": 6.07, "c": 22.208}, "sites": [["Rb", "6c", 0, 0, 0.2645], ["Hg", "3a", 0, 0, 0], ["V", "6c", 0, 0, 0.4196], ["O", "3b", 0, 0, 0.5], ["O", "18h", 0.1507, 0.8493, 0.6062]], "relaxed_in": "r²SCAN", "before_relaxation": {"source": "a calculated one from the Alexandria database", "space_group": "R-3m", "cell": {"a": 6.16, "c": 22.619}, "sites": [["Rb", "6c", 0, 0, 0.2625], ["Hg", "3a", 0, 0, 0], ["V", "6c", 0, 0, 0.4197], ["O", "3b", 0, 0, 0.5], ["O", "18h", 0.1517, 0.8483, 0.6057]]}}, "values": {"formation_energy_eV_per_atom": -2.129, "energy_above_hull_meV_per_atom": 57, "cohesive_energy_eV_per_atom": 4.73, "band_gap_eV": 3.45, "gap_is_direct": false, "least_direct_gap_eV": 3.55, "density_g_per_cm3": 4.12, "volume_Å3_per_atom": 19.68, "magnetic_order": "none", "formation_energy_with_spin_orbit_eV_per_atom": -2.126, "band_gap_with_spin_orbit_eV": 3.41, "least_direct_gap_with_spin_orbit_eV": 3.47, "dimensions_of_bonding": 3, "is_polar": false, "nearest_neighbours_Å": {"V–O": 1.68, "Hg–O": 2.34, "Rb–O": 3.05}, "neighbours": {"Rb": "9 O (6 at 3.05 and 3 at 3.28 Å)", "Hg": "6 O at 2.34 Å [HgO₆ octahedron]", "V": "4 O (3 at 1.68 and 1 at 1.79 Å) [VO₄ tetrahedron]", "O1": "2 V at 1.79 Å (180° apart)", "O2": "1 V at 1.68 Å, 1 Hg at 2.34 Å (V–O–Hg 165°) and 3 Rb (2 at 3.05 and 1 at 3.28 Å)"}, "shortest_distances_of_other_pairs_Å": {"Rb–V": 3.44, "V–V": 3.57, "Rb–Hg": 3.82, "Hg–V": 3.99}, "lowest_mixture_of_other_formulas": [{"formula": "RbVO3", "space_group": "Pbcm", "share_of_atoms": 0.833, "formation_energy_eV_per_atom": -2.543, "structure_is_from": "the Materials Project"}, {"formula": "HgO", "space_group": "Pnma", "share_of_atoms": 0.167, "formation_energy_eV_per_atom": -0.403, "structure_is_from": "the Materials Project"}], "energy_above_that_mixture_meV_per_atom": 57}, "notes_on_the_results": {"notes": ["Through its 6 O, Hg shares corners with 6 V. Through its 4 O, V shares corners with 3 Hg and 1 V (V–O–V 180°). That count leaves out Rb.", "The formation energy is relative to bcc Rb, solid Hg, bcc V and O₂ molecules.", "No moments survive from a start with parallel spins.", "The band gap is indirect, from the zone-boundary point k = (0, 0, 1.5) to Γ. The least direct gap lies at Γ. Here k is in the reciprocal axes of the conventional cell."]}, "run_times": {"relaxation_and_ground_state": ["The learned potential PET-OMat, first guess at the structure, which DFT may not use (12 atoms): 9 s on 4 vCPUs (AMD EPYC).", "r²SCAN single point, 3 runs (12 atoms): from 8 s (25 k-points) to 19 s (196 k-points) on 4 vCPUs (Intel Xeon), summing to 41 s.", "r²SCAN relaxation (12 atoms, 49 k-points, 6 steps): 18 s on 4 vCPUs (Intel Xeon).", "r²SCAN single point with band energies, 2 runs (12 atoms, 49 k-points): 12 s (bands at 13 k-points) and 17 s (bands at 48 k-points) on 4 vCPUs (Intel Xeon).", "r²SCAN+SOC single point with band energies (12 atoms, 25 k-points, bands at 9 k-points): 9 s on 16 vCPUs (Intel Xeon).", "Together these used 8.9 vCPU-minutes."]}}